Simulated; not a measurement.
{"formula": "Fr2MoOF5", "space_group": "I4mm", "property": "refractive index and optical absorption", "method": {"name": "r²SCAN+U by independent particles, moved to HSE06's gap, without excitons, local fields, phonons or spin–orbit coupling", "program": "dft", "known_error": "We have no test on magnets, and in our tests on 54 other crystals with direct gaps over 1.2 eV, it missed the refractive index measured below the gap by 3% on average."}, "notes": ["In a magnet one shift for all transitions is crude, and those within an ion's own shell, which colour many such crystals, are missing.", "Spin–orbit coupling, which is left out, may change the gap and this spectrum.", "The onsets share the error of HSE06's gap. In our one test on a magnet of a 4d or 5d metal HSE06's gap was about 2 eV wider than the measured one, and in 44 magnetic insulators of 3d metals it missed by 0.7 eV on average.", "Coordinates of k are in the reciprocal axes of the conventional cell.", "The remaining notes are on the crystal's structure and ground state.", "Nearly all the compounds of Fr from which the hull is built are copies of like elements' compounds, so a missing competing phase is likelier than usual.", "The gap in r²SCAN+U may be too narrow, but a U on Mo or W can also open a gap in a crystal that is really a metal.", "r²SCAN+U can choose the wrong magnetic order, or give one to a crystal that really has none.", "A U can give moments to a compound with one d electron that really has none, as it does the metal SrVO₃, and VO₂, whose ions really pair."], "caution": "The crystal's structure or ground state is in some doubt; see the notes after the results.", "structure": {"cell": {"a": 6.626, "c": 9.248}, "sites": [["Fr", "4b", 0, 0.5, 0], ["Mo", "2a", 0, 0, 0.2385], ["O", "2a", 0, 0, 0.0542], ["F", "2a", 0, 0, 0.4561], ["F", "8c", 0.209, 0.209, 0.2607]], "relaxed_in": "r²SCAN+U (U = 2.7 eV on Mo)", "starting_structure": "a guess, made by putting other elements into another crystal's structure, with its cell estimated from like compounds, by learned potentials and a fit to DFT's volumes"}, "values": {"refractive_index_at_long_wavelengths": 1.6, "electronic_permittivity": 2.57, "refractive_index_at_589_nm": 1.62, "refractive_index_at_589_nm_by_polarisation": {"across c": 1.58, "along c": 1.72}, "birefringence_at_long_wavelengths": 0.126, "birefringence_at_589_nm": 0.141, "abbe_number": 44, "onset_of_direct_absorption_at_1_per_μm_eV": 5.77, "onset_above_band_gap_eV": 2.46, "onset_of_direct_absorption_at_10_per_μm_eV": 5.85, "direct_absorption_at_589_nm_per_μm": 0, "efficiency_of_an_ideal_solar_cell_0.5_μm_thick_by_direct_absorption_percent": 0.1}, "ground_state": {"method": "r²SCAN+U", "program": "dft", "energy_above_hull_meV_per_atom": 0, "magnetic_order": "ferromagnetic", "kind_of_order_is_decided_in_this_method": false}, "notes_on_the_results": {"notes": ["Every transition is moved up by 0.54 eV, which makes the least direct gap 3.31 eV, as in HSE06. That is also its band gap.", "The transition across r²SCAN+U's least direct gap, at the zone-boundary point k = (0.5, 0.5, 0), is forbidden or nearly so: its Kane energy 2|p|²/m is under 0.01 eV. The first transition at that point whose mean Kane energy is 1 eV or more lies 2.97 eV higher.", "Direct absorption that is under 1 per μm, but can still matter in a thick piece, begins at the least direct gap of 3.31 eV.", "The polarisations' onsets lie close together: their spread, from where one reaches 1 per μm to where all do, is 0.04 eV.", "Up to 10 eV, the mean ε₂, smoothed by 0.1 eV, has peaks of 2.0 at 6.3 eV, 2.5 at 6.9 eV and 1.8 at 7.5 eV.", "The remaining notes are on the crystal's structure and ground state.", "The magnetic order is undecided, since the lowest states are too close to rank with confidence.", "The gap depends on the order: in r²SCAN+U and on the same k-points, another state, with opposed spins and no net moment, has a gap that is 0.07 eV wider."]}, "run_times": {"this_property": ["HSE06 single point with band energies (9 atoms, 75 k-points, bands at 4 k-points, spin-polarised): 53 s on 32 vCPUs (Intel Xeon).", "r²SCAN+U single point with independent-particle optics, 2 runs (9 atoms, 192 k-points, spin-polarised): 90 s (1 k-point for the optics, 23 empty bands) and 14 min (44 empty bands, k·p interpolation between the k-points) on 4 vCPUs (Intel Xeon).", "Together these used 92 vCPU-minutes."]}}